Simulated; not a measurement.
{"formula": "CrWMoO6", "space_group": "P-31c", "property": "Bader charges", "method": {"name": "r²SCAN+U (U = 1 eV on Cr, 3 eV on W and 2.7 eV on Mo), with Bader's analysis of the density", "program": "our DFT code", "known_error": "In our tests on over 100 crystals, our DFT code's and VASP's mean charges of an element differed by 0.01 e in the median, and by about 0.3 e at most, in perchlorates, where our DFT code's match a calculation with all the electrons."}, "notes": ["A Bader charge is not an oxidation state: in a salt it's usually smaller, and in an alloy it also counts how the atoms share the space.", "Our own script averages the atoms' charges, and gives any maximum of the density on a bond between two like atoms of a non-metal or metalloid to those atoms.", "The values leave out spin–orbit coupling.", "The remaining notes are on the crystal's structure and ground state.", "The gap in r²SCAN+U may be too narrow, but a U on Mo or W can also open a gap in a crystal that is really a metal.", "r²SCAN+U can choose the wrong magnetic order, or give one to a crystal that really has none."], "caution": "The crystal's structure or ground state is in some doubt; see the notes after the results.", "structure": {"cell": {"a": 5.044, "c": 9.071}, "sites": [["Cr", "2c", "1/3", "2/3", 0.25], ["W", "2d", "2/3", "1/3", 0.25], ["Mo", "2b", 0, 0, 0], ["O", "12i", 0.0099, 0.3532, 0.6341]], "relaxed_in": "r²SCAN+U (U = 1 eV on Cr, 3 eV on W and 2.7 eV on Mo)", "starting_structure": "a calculated one from the Alexandria database"}, "values": {"mean_charges_e": {"Cr": 1.87, "W": 3.18, "Mo": 2.12, "O": -1.2}, "mean_basin_volumes_Å3": {"Cr": 7.6, "W": 8.5, "Mo": 12.5, "O": 11.9}}, "ground_state": {"method": "r²SCAN+U", "program": "our DFT code", "energy_above_hull_meV_per_atom": 20, "magnetic_order": "ferromagnetic"}, "notes_on_the_results": {"notes": ["The remaining notes are on the crystal's structure and ground state.", "The gap depends on the magnetic order: on the k-points of the final runs in r²SCAN+U, an order with opposed spins at +6.1 meV per Cr or Mo atom has a gap about 0.3 eV wider than the given order's."]}, "run_times": {"this_property": ["Our DFT code, r²SCAN+U single point with Bader charges (18 atoms, 256 k-points, spin-polarised): 22 s on 16 vCPUs (AMD EPYC)."]}}